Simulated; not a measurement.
{"material": "amorphous Ga₆₁Si₂₄In₈Zn₇ oxide", "family": "amorphous oxide semiconductors", "design": {"base": "Ga", "second": "Zn", "second_percent": 7, "third": "In", "third_percent": 8, "fourth": "Si", "fourth_percent": 24}, "nominal_atomic_percent": {"Ga": 23.6, "In": 3.09, "O": 61.32, "Si": 9.28, "Zn": 2.71}, "method": "One cell of this glass, which learned potentials quenched from the melt and DFT then relaxed. One cell's values scatter about the glass's. Springs kept the hot anions from pairing. So fast a quench leaves more disorder than a real glass has, and the composition may really crystallise or unmix. VASP then calculated the cells in r²SCAN+rVV10 at one k-point, without spin. A cell counts as relaxed if no force is over 0.15 eV/Å. A learned potential proposes how the ions follow a strain or a field, and directions in which it slides are pinned. That can leave one cell's modulus a fifth too high. The moduli are Voigt's averages, an upper bound. Neighbours are counted within 1.32 times the cation's usual distance to its three nearest anions, and their means are over the cations. The mean bond length averages each kind of bond's median. The formation energy is from the elements' crystals and molecules, whose runs had their own cutoff and k-meshes, with no correction. The electrons' responses are plain r²SCAN's. The spectrum is of independent electrons on a finer mesh, with the empty bands raised by HSE06's shift. Tauc's line is fitted where α is 30,000 to 200,000 per cm, and no gap is given where it ends well below the cells' lowest transitions. The index is at 633 nm, from ε∞ in a finite field, with that spectrum's dispersion.", "check_against_measurements": {"summary": "Against measurements on dense films and bulk glasses of oxides and oxynitrides, this method's mean error, and its root-mean-square error in a change, were: density 1% low and 5% (45 cases); Young's modulus 18% low and 21% (29 cases); index 1% high and 3% (34 cases); dielectric constant κ 3% low and 37% (76 cases); Tauc gap 13% low and 23% (31 cases, and 1 with no value). Over amorphous materials of all sorts, they were 1% high and 2% for 50 bond lengths, and 1% high and 13% for 53 coordination numbers. No formation energy or thermal conductivity was compared.", "properties": {"density": {"bar": "met", "least_change_taken_as_resolved": "12%"}, "Young's modulus": {"bar": "missed, with an error in a change of 21% (23% among films), against a bar of 11% and 64% for predicting no change", "least_change_taken_as_resolved": "26%"}, "refractive index": {"bar": "missed, with an error in a change of 4.1% among films, against a bar of 3.5% and 19% for predicting no change", "least_change_taken_as_resolved": "7%"}, "dielectric constant κ": {"bar": "missed, with an error in a change of 37% (45% among films), against a bar of 15% and 90% for predicting no change", "least_change_taken_as_resolved": "57%"}, "mean bond length": {"bar": "missed, with an error in a change of 2.7% among films, against a bar of 2% and 22% for predicting no change", "least_change_taken_as_resolved": "4%"}, "mean coordination number": {"bar": "missed, with an error in a change of 13% (15% among films), against a bar of 10% and 69% for predicting no change", "least_change_taken_as_resolved": "17%"}}}, "atoms_in_the_cell": {"Ga": 23, "In": 3, "O": 59, "Si": 9, "Zn": 2}, "density_g_per_cm3": 4.56, "youngs_modulus_gpa": 92.914, "mean_coordination": 4.541, "mean_bond_length_angstrom": 1.867, "formation_energy_ev_per_atom": -2.219, "bulk_modulus_gpa": 78.567, "shear_modulus_gpa": 35.657, "failures": [], "structure_from_the_learned_potential": {"cubic_cell_side_angstrom": 10.625, "positions_angstrom": {"Ga": [[8.515, 3.765, 7.616], [5.312, 2.581, 10.546], [2.498, 7.669, 0.684], [8.166, 5.028, 4.524], [3.843, 5.929, 2.825], [5.792, 0.856, 2.752], [7.679, 8.248, 5.429], [6.008, 5.178, 9.54], [0.339, 5.102, 5.85], [2.431, 0.431, 0.023], [0.11, 0.89, 8.472], [4.546, 8.877, 4.2], [10.346, 2.045, 5.952], [5.103, 9.55, 7.144], [5.439, 3.599, 3.281], [9.142, 1.179, 2.863], [8.289, 9.35, 8.288], [7.245, 1.95, 5.082], [2.554, 3.44, 4.913], [4.064, 1.098, 5.523], [6.298, 1.483, 8.145], [6.317, 6.302, 6.981], [0.305, 9.702, 1.829]], "In": [[7.658, 8.911, 2.498], [8.016, 0.609, 10.608], [3.013, 2.988, 8.446]], "O": [[2.794, 7.061, 9.661], [2.329, 1.663, 1.382], [8.277, 5.48, 2.736], [10.425, 6.273, 7.087], [7.585, 6.409, 5.582], [8.725, 2.089, 1.338], [0.241, 6.486, 9.659], [0.417, 8.633, 7.889], [4.246, 8.088, 1.287], [7.065, 4.956, 8.037], [6.36, 8.655, 4.141], [3.757, 4.222, 3.636], [7.029, 2.317, 9.787], [7.033, 3.606, 4.19], [4.158, 10.612, 0.174], [1.754, 1.224, 9.155], [2.289, 5.328, 5.516], [5.602, 0.594, 6.648], [9.536, 10.458, 9.341], [3.876, 9.812, 5.601], [4.423, 10.128, 2.786], [9.434, 4.275, 9.191], [0.984, 3.324, 5.93], [8.948, 9.365, 6.456], [1.166, 3.315, 3.219], [7.276, 2.473, 6.876], [4.563, 4.174, 10.01], [3.235, 7.268, 7.02], [3.733, 7.182, 4.299], [6.934, 10.409, 8.858], [6.362, 10.138, 1.24], [8.967, 8.189, 4.003], [5.612, 5.44, 2.455], [5.492, 2.402, 1.761], [7.432, 0.542, 3.526], [9.738, 2.197, 7.673], [4.156, 9.071, 8.577], [5.238, 6.64, 8.658], [4.935, 5.561, 6.007], [4.607, 1.778, 8.998], [1.527, 4.231, 8.973], [8.731, 7.655, 8.679], [0.024, 6.029, 4.156], [0.582, 8.525, 5.214], [6.455, 8.293, 6.884], [0.429, 0.69, 2.855], [0.481, 0.276, 6.613], [9.141, 10.1, 1.622], [0.025, 4.487, 0.7], [1.622, 9.421, 0.589], [5.352, 1.813, 4.332], [2.645, 1.565, 4.159], [9.155, 1.735, 4.655], [0.547, 8.098, 2.616], [7.155, 4.975, 0.39], [2.361, 6.191, 1.819], [7.075, 7.412, 1.3], [9.204, 4.237, 5.864], [3.498, 2.641, 6.407]], "Si": [[0.01, 9.339, 6.483], [4.773, 9.6, 1.211], [7.064, 5.894, 1.752], [10.267, 7.227, 8.35], [0.267, 4.837, 9.745], [10.514, 7.654, 4.01], [3.546, 6.304, 5.773], [1.691, 1.821, 2.837], [3.82, 7.499, 8.547]], "Zn": [[0.826, 5.01, 2.338], [8.757, 3.771, 0.413]]}}, "structure_relaxed_by_dft": {"cubic_cell_side_angstrom": 10.606, "positions_angstrom": {"Ga": [[8.506, 3.767, 7.618], [5.277, 2.564, 10.514], [2.453, 7.639, 0.667], [8.182, 5.014, 4.515], [3.84, 5.925, 2.797], [5.774, 0.853, 2.727], [7.682, 8.235, 5.411], [5.986, 5.174, 9.532], [0.364, 5.086, 5.87], [2.427, 0.441, 0.009], [0.098, 0.875, 8.461], [4.53, 8.863, 4.199], [10.319, 2.051, 5.954], [5.108, 9.548, 7.151], [5.437, 3.595, 3.275], [9.12, 1.165, 2.868], [8.226, 9.31, 8.255], [7.211, 1.93, 5.084], [2.557, 3.431, 4.904], [4.062, 1.096, 5.511], [6.285, 1.497, 8.119], [6.323, 6.296, 6.977], [0.307, 9.689, 1.809]], "In": [[7.64, 8.904, 2.494], [7.989, 0.605, 10.586], [2.997, 3.01, 8.409]], "O": [[2.765, 7.039, 9.619], [2.305, 1.672, 1.376], [8.289, 5.479, 2.721], [10.43, 6.251, 7.115], [7.61, 6.394, 5.588], [8.698, 2.08, 1.343], [0.23, 6.498, 9.7], [0.424, 8.621, 7.895], [4.225, 8.06, 1.25], [7.05, 4.942, 8.035], [6.342, 8.612, 4.135], [3.742, 4.216, 3.612], [7.011, 2.32, 9.766], [7.045, 3.594, 4.173], [4.161, 0.022, 0.181], [1.746, 1.248, 9.128], [2.292, 5.32, 5.515], [5.64, 0.593, 6.591], [9.493, 10.422, 9.321], [3.86, 9.794, 5.611], [4.412, 10.095, 2.77], [9.415, 4.288, 9.19], [1.014, 3.298, 5.972], [8.942, 9.353, 6.439], [1.142, 3.305, 3.245], [7.253, 2.498, 6.863], [4.527, 4.167, 9.982], [3.248, 7.275, 6.99], [3.714, 7.168, 4.278], [6.886, 10.391, 8.839], [6.351, 10.108, 1.216], [8.967, 8.182, 3.98], [5.618, 5.44, 2.461], [5.482, 2.404, 1.746], [7.41, 0.496, 3.507], [9.701, 2.191, 7.682], [4.135, 9.076, 8.576], [5.225, 6.642, 8.644], [4.946, 5.559, 5.975], [4.582, 1.775, 8.945], [1.52, 4.251, 8.953], [8.703, 7.623, 8.666], [0.034, 6.011, 4.153], [0.594, 8.495, 5.216], [6.48, 8.295, 6.899], [0.43, 0.678, 2.865], [0.486, 0.279, 6.6], [9.125, 10.079, 1.604], [0.028, 4.461, 0.723], [1.61, 9.404, 0.55], [5.344, 1.818, 4.309], [2.65, 1.55, 4.151], [9.123, 1.709, 4.662], [0.574, 8.083, 2.603], [7.138, 4.958, 0.394], [2.341, 6.164, 1.808], [7.063, 7.408, 1.288], [9.22, 4.214, 5.858], [3.531, 2.653, 6.391]], "Si": [[0.022, 9.32, 6.48], [4.762, 9.572, 1.189], [7.064, 5.889, 1.746], [10.251, 7.218, 8.368], [0.267, 4.841, 9.754], [10.513, 7.638, 3.997], [3.552, 6.3, 5.749], [1.681, 1.817, 2.842], [3.805, 7.499, 8.527]], "Zn": [[0.8, 5.012, 2.367], [8.737, 3.756, 0.425]]}}, "run_times": ["melt and quench on the learned potential PET-MAD-S 1.6 (with VASP's single points, to correct its pressure), 6 runs (96 to 98 atoms): 1,970 to 3,401 s each on 16 vCPUs (AMD EPYC, Intel Xeon).", "r²SCAN+rVV10 relaxation in VASP, 6 runs (96 to 98 atoms): 657 to 4,514 s each on 16 vCPUs (AMD EPYC, Intel Xeon).", "r²SCAN response to a field in VASP, 4 runs (96 to 98 atoms): 941 to 2,400 s each on 16 vCPUs (AMD EPYC, Intel Xeon).", "r²SCAN+rVV10 force constants in VASP, 4 runs (96 to 98 atoms): 1,223 to 1,534 s each on 16 vCPUs (AMD EPYC, Intel Xeon).", "r²SCAN+rVV10 elastic constants in VASP, 6 runs (96 to 98 atoms): 1,931 to 4,830 s each on 16 vCPUs (AMD EPYC, Intel Xeon).", "HSE06 levels in VASP, 4 runs (96 to 98 atoms): 314 to 437 s each on 16 vCPUs (AMD EPYC).", "r²SCAN optical spectrum in VASP, 4 runs (96 to 98 atoms): 1,167 to 2,805 s each on 16 vCPUs (AMD EPYC, Intel Xeon)."]}